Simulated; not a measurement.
{"formula": "Ba2CaAg6", "space_group": "P6/mmm", "property": "electric field gradients and quadrupole couplings", "method": {"name": "r²SCAN", "program": "dft", "known_error": "In our tests on 74 crystals, 83 quadrupole couplings of various elements lay typically 10% from the measured ones, and within 25% four times in five, though small ones can be far off."}, "notes": ["The gradients are for atoms at rest. Vzz is the tensor's principal value of largest size. A coupling is the size of eQVzz/h, for the isotope's tabulated quadrupole moment Q (Stone, IAEA, INDC(NDS)-0833, 2021)."], "caution": "Some of these results are doubtful; see the notes after them.", "structure": {"cell": {"a": 8.329, "c": 4.156}, "sites": [["Ba", "2c", "1/3", "2/3", 0], ["Ca", "1a", 0, 0, 0], ["Ag", "6k", 0.3285, 0, 0.5]], "relaxed_in": "r²SCAN", "starting_structure": "a calculated one from the Alexandria database"}, "values": {"sites": {"Ba": {"Vzz_1e21_V_per_m2": 1.7, "asymmetry": 0.0, "Vzz_axis": "along c", "isotope": "137Ba", "quadrupole_coupling_size_MHz": 9.69, "highest_NQR_line_MHz": 4.84}, "Ca": {"Vzz_1e21_V_per_m2": -0.32, "asymmetry": 0.0, "isotope": "43Ca", "quadrupole_coupling_size_MHz": 0.316, "highest_NQR_line_MHz": 0.068}, "Ag": {"Vzz_1e21_V_per_m2": 8.14, "asymmetry": 0.48}}}, "ground_state": {"method": "r²SCAN", "program": "dft", "energy_above_hull_meV_per_atom": 41, "magnetic_order": "none"}, "notes_on_the_results": {"notes": ["At Ca and Ag, a coarser mesh of k-points may change the gradient by up to a quarter, or by 0.04 × 10²¹ V/m² where it is small."]}, "run_times": {"this_property": ["r²SCAN single point with electric field gradients (9 atoms, 2,000 k-points): 14 s on 16 vCPUs (AMD EPYC).", "r²SCAN single point with electric field gradients (9 atoms, 960 k-points): 29 s on 4 vCPUs (AMD EPYC).", "Together these used 5.7 vCPU-minutes."]}}